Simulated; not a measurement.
{"formula": "CuMnFeS4", "space_group": "P4_122", "property": "magnetic ground state among collinear orders", "method": {"name": "r²SCAN", "program": "dft", "known_error": "On metals of V to Ni other than oxides and halides in our tests, it told rightly whether a magnet has a net moment or is an antiferromagnet in 82 of 96, made strong magnets' net moments 14% too large on average, and gave moments to 13 of 22 that have no magnetic order. Its competing phases and elements may have used any of our builds. Put on one zero, their energies agreed within 0.13 meV per atom in nine of ten, but about one magnetic run in fifty ended in another state."}, "notes": ["The moments are spins alone, and a site's is that within a sphere whose radius is about 0.4 of its atom's shortest bond.", "A label such as S1 counts that element's sites, in the structure's order.", "Plain r²SCAN's moments in the antiferromagnetic metals that we tested were about right where the measured ones are large, but 1 to 2 μB too high where those are about 2 μB or less. Plain r²SCAN also gives moments, small or large, to many metals that have no magnetic order."], "caution": "Some of these results are doubtful; see the notes after them.", "values": {"magnetic_order": "antiferromagnetic", "kind_of_order_is_decided_in_this_method": false, "net_moment_μB_per_formula_unit": 0.0, "site_moments_μB": {"Mn": [3.09, -3.09], "Fe": [3.6, -3.6], "S1": [0.06, -0.06]}, "list_of_orders": [{"order": "the ground state's order (spins opposed in all of the Fe–Fe pairs at 3.43 Å, all of the Mn–Mn pairs at 3.48 Å, none of the Fe–Mn pairs at 3.48 Å and all at 3.51 Å)", "energy_meV_per_magnetic_atom": -63}, {"order": "spins opposed in all of the Fe–Fe pairs at 3.43 Å, none of the Mn–Mn pairs at 3.48 Å, half of the Fe–Mn pairs at 3.48 Å and half at 3.51 Å", "energy_meV_per_magnetic_atom": -52}, {"order": "spins opposed in all of the Fe–Fe pairs at 3.43 Å, all of the Mn–Mn pairs at 3.48 Å, half of the Fe–Mn pairs at 3.48 Å and half at 3.51 Å", "energy_meV_per_magnetic_atom": -44}, {"order": "Fe opposed to Mn (spins opposed in none of the Fe–Fe pairs at 3.43 Å, none of the Mn–Mn pairs at 3.48 Å, all of the Fe–Mn pairs at 3.48 Å and all at 3.51 Å)", "energy_meV_per_magnetic_atom": -21}, {"order": "parallel spins", "energy_meV_per_magnetic_atom": 0}]}, "structure": {"cell": {"a": 6.967, "c": 9.844}, "sites": [["Cu", "4c", 0.2452, 0.2452, 0.375], ["Mn", "4a", 0, 0.2499, 0], ["Fe", "4b", 0.5, 0.2572, 0], ["S", "8d", 0.0147, 0.2461, 0.7613], ["S", "8d", 0.2445, 0.4854, 0.9978]], "relaxed_in": "r²SCAN", "starting_structure": "a calculated one from the Open Quantum Materials Database"}, "ground_state": {"method": "r²SCAN", "program": "dft", "energy_above_hull_meV_per_atom": 46}, "notes_on_the_results": {"notes": ["By their coarse meshes of k-points, the list's energies can be several meV off.", "The magnetic order is undecided, since the lowest states are too close to rank with confidence. One of them has a net moment of 3.5 μB per formula unit, and the values are for another. Spins are opposed in all of the Fe–Fe pairs at 3.43 Å and in all of the Mn–Mn pairs at 3.48 Å. The spins form alternating (001) layers, 2.5 Å apart.", "This is the lowest state found from 51 collinear starts. The list's distances and energies, per Mn or Fe atom, are from rougher runs with fewer k-points, on one structure close to the final one. With the two compared states relaxed and with the full k-points, this state lies 21 meV per Mn or Fe atom below parallel spins. The list leaves out further states, from −16.1 up.", "The ground state's bands, in r²SCAN, touch or overlap only slightly, and that functional can close a real gap."]}}